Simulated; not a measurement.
{"formula": "BaRuSn4", "space_group": "I4/mcm", "property": "optical response and colour of a metal", "method": {"name": "r²SCAN", "program": "dft", "known_error": "In our tests on 21 metals, its reflectance near 633 nm missed the measured one by 4 percentage points in the median, but by 19 to 28 in copper, TiN and AuAl₂, and in an earlier test by 38 in VN."}, "notes": ["The spectrum is that of independent particles, without local fields or spin–orbit coupling. The free electrons' damping isn't calculated, but taken as 0.1 eV. The transitions between bands are smeared by 0.1 eV, and their lifetimes, which would smooth peaks and dips, are left out.", "A reflectance is a flat surface's at normal incidence, and the colour is that of its mirror reflection in daylight. They and ε are means over polarisations. The film is free-standing and has that mean ε, and the sunlight is AM1.5G. The sphere is far smaller than the wavelength, and a value for a range is a mean over photon energy. The dip is the lowest clear local minimum from 390 to 750 nm, and its place is only rough.", "The lowest plasmon is taken as the first energy at which ε₁ rises through zero with an ε₂ under 2, or under 5 if that zero is sharp. The strongest peak of energy loss can lie far higher. Over 8 eV ε₁ often grazes zero, so the plasmon can be many eV wide, and another zero could have counted. Its energy hasn't been tested against measurement."], "values": {"unscreened_plasma_energy_of_free_electrons_eV": 1.71, "least_unscreened_plasma_energy_over_polarisations_eV": 1.56, "polarisation_of_plasmon_and_onset": "along c", "lowest_plasmon_eV": 12.47, "interband_onset_eV": null, "reflectance_percent": {"450 nm": 44, "550 nm": 36, "633 nm": 36, "650 nm": 36}, "permittivity_at_633_nm": {"ε1": 5.6, "ε2": 9.9}, "dip_in_reflectance": {"wavelength_nm": 620, "reflectance_percent": 35}, "interband_ε2": {"0.5 eV": 35, "0.75 eV": 27, "1 eV": 23, "1.25 eV": 26, "1.5 eV": 18, "2 eV": 9.7, "3 eV": 17, "5 eV": 8.6}, "colour_CIELAB": {"L*": 67, "a*": 3, "b*": -9, "C*": 9}, "sunlight_absorbed_by_an_opaque_piece_percent": 54, "daylight_through_a_10_nm_film_percent": 38, "width_of_hyperbolic_range_eV": 0.0, "absorption_of_a_small_sphere_in_water_um2_per_um3": {"400 to 700 nm": 10, "700 to 1350 nm": 6.6}, "mean_interband_ε2_from_800_to_2500_nm": 25}, "structure": {"cell": {"a": 6.78, "c": 14.955}, "sites": [["Ba", "4c", 0, 0, 0], ["Ru", "4a", 0, 0, 0.25], ["Sn", "16l", 0.1591, 0.6591, 0.1709]], "relaxed_in": "r²SCAN", "starting_structure": "a guess, made by putting other elements into another crystal's structure, and relaxing or resizing it with learned potentials"}, "ground_state": {"method": "r²SCAN", "program": "dft", "energy_above_hull_meV_per_atom": 101, "magnetic_order": "none"}, "notes_on_the_results": {"notes": ["The free electrons' plasma energy is 1.71 eV (1.6 across c and 2.0 along c). The plasmon is given for light polarised along c, where the crystal conducts best. That polarisation's ε₁ first rises through zero at 0.26 eV, but with an ε₂ of 63 that is too damped to count as a plasmon. The lowest zero that is sharp, or has little loss, is the plasmon at 12.47 eV.", "Up to 8 eV, the mean ε₂ of the transitions between bands has a local peak of 18 at 3.4 eV. For light polarised along c, the ε₂ of the transitions between bands is already over 1 at 0.3 eV, the lowest energy that is looked at, so no onset is given. A clear window, in which it stays under 1 just above the plasmon, is looked for only where the plasmon lies under 5 eV.", "At 633 nm, by axis, ε is 5.2 + 12i across c and 6.4 + 5.1i along c. Depending on the polarisation, it reflects 40% across c and 26% along c, a contrast of 14 points.", "Between 0.5 and 5 eV, a small sphere of it in water absorbs with its most prominent peak at 1.82 eV, where its cross-section for each volume is 11 μm² per μm³ and ε is 2.7 + 14i for the polarisation that absorbs most. By 5 eV that cross-section has risen further, to 60. The sphere's plasmon needs ε₁ near −3.5 and a small ε₂.", "From 3.43 eV to 4.39 eV, ε₁ is negative for one polarisation and positive for another, and that is the widest of several such stretches. But to count as hyperbolic it has to be larger in size than ε₂ in both, and no such range is 0.05 eV wide. Within that stretch it comes nearest at 4.08 eV, where ε is −5.6 + 15i across c and 4.8 + 14i along c."]}, "run_times": {"this_property": ["r²SCAN single point with independent-particle optics (12 atoms, 200 k-points, 100-point k-mesh for the optics, 198 bands, k·p interpolation between the k-points): 3.4 min on 4 vCPUs (Intel Xeon)."]}}